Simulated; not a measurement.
{"formula": "In2AsP", "space_group": "P-4m2", "property": "point defect", "of": {"defect": "As vacancy"}, "method": {"name": "HSE06 supercell at one k-point, with the atoms held where r²SCAN+rVV10 left them after a search in PBEsol, and corrected for its size", "program": "VASP 6.6.1, with our DFT code for the band gap and the permittivities, our DFT code for the step to the valence-band top, and pydefect 0.10.1 for the correction", "known_error": "Seven anion vacancies' levels were 0.5 eV from measured ones on average. Any check of this hybrid's levels against measurement, here or in the notes, used r²SCAN's step from the supercell's highest filled level to the valence-band top. None was repeated with the hybrid's own step, which is used here. That step is calculated in our DFT code, and is taken to be the same in VASP."}, "notes": ["Charges from +3 to −3 were calculated, in a supercell of 48 atoms whose images lie 11.2 Å apart. There, at one mean-value k-point, away from Γ, VASP relaxed 19 defect structures with PBEsol, and then, with r²SCAN+rVV10, the best at each charge that the defect held. A relaxation stops, often at its first step in the second functional, once it is predicted to gain under 4 meV more in the first or 8 meV in the second, and that gain is counted. One that runs out of steps may have up to 50 meV left. The size correction (after Kumagai and Oba) uses a static permittivity of 13.9 to 14.0 by axis."], "caution": "Some of these results are doubtful; see the notes after them.", "structure": {"cell": {"a": 4.231, "c": 5.98}, "sites": [["In", "2g", 0, 0.5, 0.2578], ["As", "1a", 0, 0, 0], ["P", "1c", 0.5, 0.5, 0.5]], "relaxed_in": "r²SCAN+rVV10", "starting_structure": "a calculated one from the Materials Project"}, "values": {"host_band_gap_eV": 0.88, "stable_charges": [3, 1, -1], "transition_levels": [{"charges": "+3/+1", "above_valence_band_eV": 0.03, "below_conduction_band_eV": 0.85}, {"charges": "+1/-1", "above_valence_band_eV": 0.73, "below_conduction_band_eV": 0.15}]}, "ground_state": {"method": "r²SCAN+rVV10", "program": "our DFT code", "energy_above_hull_meV_per_atom": 5, "magnetic_order": "none"}, "notes_on_the_results": {"notes": ["VASP then ran HSE06 on five of the defect's structures and on the perfect cell, with the atoms held. Those are the states that were stable in r²SCAN or might become so, and the hybrid hasn't tested any other charge. The valence-band top is the perfect cell's highest level, moved by HSE06's own step from its k-point to the true top, and the gap of 0.9 eV is HSE06's by our DFT code. The step from the perfect cell's highest filled level to the valence-band top is 0.16 eV, by two HSE06 runs in our DFT code on r²SCAN+rVV10's structures: the perfect supercell at its one k-point, and the crystal's own cell on a k-mesh. Having only one k-point shifts that level, usually downwards through the exact exchange, and counting the step from it cancels that error.", "As the Fermi level rises through the gap, the defect's charge goes from +3 to +1, then −1. (+3/+1) lies 0.03 eV above the valence-band top and 0.85 eV below the conduction-band bottom. It takes more than one electron at once (negative U), and there the charge +2 lies 0.21 eV higher. (+1/−1) lies 0.73 eV above the valence-band top and 0.15 eV below the conduction-band bottom. It takes more than one electron at once (negative U), and there the charge 0 lies 0.14 eV higher by a hydrogen-like estimate.", "Counting from the valence-band top, the study from r²SCAN+rVV10's energies, in the same gap, has (+1/−1) at 0.62 eV.", "At a charge of +3, its 4 nearest In (at first 2.62 Å away) move about 0.45 Å outwards. At a charge of +1, its 4 nearest In (at first 2.62 Å away) move by up to 0.3 Å outwards and 0.4 Å inwards. At a charge of −1, its 4 nearest In (at first 2.62 Å away) move about 0.35 Å inwards.", "That near the valence-band top, and at so high a charge, (+3/+1) may not lie in the gap at all, given the error of the correction for the cell's size.", "Another form of this crystal is 3 meV per atom lower, so this one may be unstable to a distortion that this supercell can't hold.", "The remaining notes are on the crystal's structure and ground state.", "At its size, the gap in r²SCAN+rVV10 is typically 20 to 40% too narrow, by our tests, and can be under half the real one."]}, "run_times": {"this_property": ["Our DFT code, r²SCAN single point, 2 runs (4 atoms): 4 s (96 k-points) and 6 s (392 k-points) on 4 vCPUs (AMD EPYC).", "Our DFT code, r²SCAN single point with band energies, 3 runs (4 atoms): from 6 s (216 k-points, bands at 3 k-points) to 10 s (216 k-points, bands at 123 k-points) on 4 vCPUs (AMD EPYC), summing to 22 s.", "Our DFT code, HSE06 single point (4 atoms, 245 k-points): 21 s on 16 vCPUs (AMD EPYC).", "Our DFT code, r²SCAN DFPT Γ-point phonons, permittivity and Born charges with their ground state (4 atoms, 392 k-points, further k-points of its own for the field's response): 32 s on 16 vCPUs (AMD EPYC).", "pydefect, finite-size charge corrections, 26 runs: 1 to 3 s each on 4 vCPUs (AMD EPYC), summing to 49 s.", "Our DFT code, HSE06 single point of the perfect supercell for the step to the valence-band top (48 atoms, 1 k-point): 8 s on 16 vCPUs (Intel Xeon).", "Our DFT code, HSE06 single point with band edges for the step to the valence-band top (4 atoms, 180 k-points): 4 s on 16 vCPUs (Intel Xeon).", "Its runs, timed or not, include those on the perfect crystal, and the semilocal search for the defect's structures."]}}